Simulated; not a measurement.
{"formula": "La2IrGe2", "space_group": "C2/m", "property": "orbital make-up of the electronic states", "method": {"name": "r²SCAN, with Löwdin's projections of the states", "program": "our DFT code", "known_error": "In our tests on 61 crystals, our DFT code and VASP agreed within 0.05 eV on a centre and 1 point on a share nine times in ten, but another choice of orbitals often changes a share by 10 to 60% of itself, and typically moves a centre by 0.1 eV, or by 0.3 for an early metal's d and 0.7 for a metal's p."}, "notes": ["Our DFT code projects the states on free atoms' orbitals, made orthogonal by Löwdin's method, and our own script averages over energy, so counts and shares are approximate.", "A shell's centre is the mean energy of the middle 80% of its filled states, over all its element's atoms, and its marks are the means around their 10% and 90% points. Its count includes its share of the bonds, so a formally empty shell has one too.", "Energies are from the Fermi level, and states are counted down to −12 eV, or −17 for La 5d, Ge 4s and Ge 4p. A shell may have gaps between its marks, so its centre is a mean and needn't be a level. Weight in a distant band can pull a mark far out, and the centre too.", "Densities of states are of both spins, and are converged to about 5%, except beside narrow peaks and in dips. Those at the Fermi level are averaged over about 0.1 eV, so beside a steep edge they take in its tail.", "The rest of the states lies in shells that aren't named, such as most elements' outer s, or in no orbital, as between the atoms. Most metals' empty p shells aren't projected on, so their neighbours' counts and shares take in part of that weight.", "The d shell of La is wide enough to take in part of the neighbours' states, so its weight in the filled states and at the Fermi level can be too high.", "The f shell of La is empty in the free atom, so its count is mixed in from other states, and its weight in the filled states and at the Fermi level depends much on the projection.", "These states are calculated without spin–orbit coupling, which would split Ir 5d."], "structure": {"cell": {"a": 11.39, "b": 4.375, "c": 10.704, "beta": 116.41}, "sites": [["La", "4i", 0.0077, 0, 0.3382], ["La", "4i", 0.1923, 0, 0.1165], ["Ir", "4i", 0.2776, 0, 0.6699], ["Ge", "4i", 0.3246, 0, 0.4446], ["Ge", "4i", 0.4923, 0, 0.1189]], "relaxed_in": "r²SCAN", "starting_structure": "a guess, made by putting other elements into a structure that a learned potential had relaxed, and scaling its cell"}, "values": {"filled_shells": {"La 5d": {"electrons_per_atom": 2.1, "centre_eV": -2.24, "lower_mark_eV": -7.1, "upper_mark_eV": -0.3}, "La 4f": {"electrons_per_atom": 0.2, "centre_eV": -1.64, "lower_mark_eV": -4.6, "upper_mark_eV": -0.2}, "Ir 5d": {"electrons_per_atom": 8.0, "centre_eV": -2.64, "lower_mark_eV": -4.2, "upper_mark_eV": -1.1}, "Ge 4s": {"electrons_per_atom": 1.4, "centre_eV": -8.52, "lower_mark_eV": -9.7, "upper_mark_eV": -4.7}, "Ge 4p": {"electrons_per_atom": 2.8, "centre_eV": -2.56, "lower_mark_eV": -5.2, "upper_mark_eV": -0.5}}, "states_at_the_fermi_level_per_eV_per_atom": 0.65, "mean_states_per_eV_per_atom_in_ranges_from_the_fermi_level": {"−1.5 to 0 eV": 0.71, "−0.3 to 0 eV": 0.72, "0 to 0.3 eV": 0.42, "0 to 1.5 eV": 0.58}, "shares_at_the_fermi_level_percent": {"La 5d": 43, "Ge 4p": 26, "Ir 5d": 17, "La 4f": 5, "Ge 4s": 1, "the rest": 8}, "states_at_the_fermi_level_per_eV_per_atom_of_its_element": {"La 5d": 0.7, "La 4f": 0.08, "Ir 5d": 0.55, "Ge 4s": 0.021, "Ge 4p": 0.42}}, "ground_state": {"method": "r²SCAN", "program": "our DFT code", "energy_above_hull_meV_per_atom": 19, "magnetic_order": "none"}, "notes_on_the_results": {"notes": ["Within 1.5 eV of the Fermi level the density of states, per eV and atom and averaged over about 0.1 eV, is highest (0.89) at the upper end of that range. Within 1.5 eV of the Fermi level it is lowest (0.31) at +0.30 eV.", "The remaining notes are on the crystal's structure and ground state.", "Another structure of this formula, one from Alexandria in space group C2/m too but with its atoms arranged differently, lies 18 meV per atom below the crystal."]}, "run_times": {"this_property": ["Our DFT code, r²SCAN single point with density of states (10 atoms, 9×9×9 k-mesh, 17×17×17 k-mesh for the density of states): 2.0 min on 16 vCPUs (AMD EPYC)."]}}